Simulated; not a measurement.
{"formula": "Na2NpS3", "space_group": "C2/m", "property": "electric field gradients and quadrupole couplings", "method": {"name": "r²SCAN", "program": "dft", "known_error": "In our tests on 74 crystals, none a known magnet or with a U, 83 quadrupole couplings lay typically 10% from the measured ones, but small ones can be far off, and in four salts with nearly degenerate d orbitals Fe's Mössbauer splittings were mostly 1.6 to 3 times too large."}, "notes": ["The gradients are for atoms at rest. Vzz is the tensor's principal value of largest size. A coupling is the size of eQVzz/h, for the isotope's tabulated quadrupole moment Q (Stone, IAEA, INDC(NDS)-0833, 2021). A site's number counts its element's sites in the structure's order.", "Spin–orbit coupling is left out, which can move the gradients at and beside Np. In our tests it moved some heavy elements' by next to nothing, and Bi's in Bi₂Se₃ by over half.", "The gradients are those of the magnetic state, whose order, uneven filling of the orbitals or slight distortion can give a site a gradient or an asymmetry that the structure's symmetry forbids. Where it makes a site's atoms differ, the largest is given. An NQR line leaves out the hyperfine field of that order, which would split it.", "The remaining notes are on the crystal's structure and ground state.", "A partly filled 5f shell has several states in r²SCAN, and a calculation can end in one that is up to 0.1 eV per atom above the lowest, with another gap and another ranking of the magnetic orders.", "The ground state's moments on neptunium are the spins alone, without the orbital moments that spin–orbit coupling brings. The real moments on neptunium, and their order, may be quite different, or they may vanish.", "r²SCAN puts the filled 5f levels of neptunium too high and the empty ones too low, so the real gap may be much wider than r²SCAN's.", "With spin–orbit coupling a gap in r²SCAN is usually too narrow, so it needn't be nearer the real one than the gap without.", "r²SCAN can choose the wrong magnetic order, or give one to a crystal that really has none."], "structure": {"cell": {"a": 6.984, "b": 12.092, "c": 6.975, "beta": 109.63}, "sites": [["Na", "2a", 0, 0, 0], ["Na", "2d", 0, 0.5, 0.5], ["Na", "4g", 0, 0.3402, 0], ["Np", "4h", 0, 0.1673, 0.5], ["S", "4i", 0.2218, 0, 0.7306], ["S", "8j", 0.2448, 0.1781, 0.2711]], "relaxed_in": "r²SCAN", "starting_structure": "a calculated one from the Alexandria database"}, "values": {"sites": {"Na1": {"Vzz_1e21_V_per_m2": -0.82, "asymmetry": 0.19, "Vzz_axis": "towards a neighbouring S", "isotope": "23Na", "quadrupole_coupling_size_MHz": 2.07, "highest_NQR_line_MHz": 1.04}, "Na2": {"Vzz_1e21_V_per_m2": 0.33, "asymmetry": 0.08, "Vzz_axis": "at 58° to its shortest bond (to S)", "isotope": "23Na", "quadrupole_coupling_size_MHz": 0.834, "highest_NQR_line_MHz": 0.417}, "Na3": {"Vzz_1e21_V_per_m2": 0.44, "asymmetry": 0.64, "Vzz_axis": "towards a neighbouring S", "isotope": "23Na", "quadrupole_coupling_size_MHz": 1.1, "highest_NQR_line_MHz": 0.585}, "Np": {"Vzz_1e21_V_per_m2": null}, "S1": {"Vzz_1e21_V_per_m2": -0.7, "asymmetry": 0.3, "isotope": "33S", "quadrupole_coupling_size_MHz": 1.18, "highest_NQR_line_MHz": 0.597}, "S2": {"Vzz_1e21_V_per_m2": -0.57, "asymmetry": 0.55, "isotope": "33S", "quadrupole_coupling_size_MHz": 0.958, "highest_NQR_line_MHz": 0.503}}}, "ground_state": {"method": "r²SCAN", "program": "dft", "energy_above_hull_meV_per_atom": 0, "magnetic_order": "antiferromagnetic"}, "notes_on_the_results": {"notes": ["In 10²¹ V/m², Vzz comes out as +6.61 (asymmetry 0.32) at Np. That isn't given as a value, since the f shell may be partly filled, and this calculation can't be relied on for which of its orbitals are filled."]}, "run_times": {"this_property": ["r²SCAN single point with electric field gradients (24 atoms, 75 k-points, spin-polarised): 4.2 min on 16 vCPUs (Intel Xeon)."]}}